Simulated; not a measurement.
{"formula": "Hf2N2S", "space_group": "Immm", "property": "point defect", "of": {"defect": "interstitial Hf"}, "method": {"name": "r²SCAN supercell at one k-point, searched from several starting structures in PBEsol, corrected for its size, and set against HSE06's band edges", "program": "VASP 6.6.1, with our DFT code for the band edges and the permittivity, and pydefect 0.10.1 for the correction"}, "notes": ["Charges from +4 to 0 were calculated, in a supercell of 60 atoms whose images lie 10.7 Å apart. There, at one mean-value k-point, away from Γ, VASP relaxed twelve defect structures with PBEsol, and then, with r²SCAN, the best at each charge that the defect held. A relaxation stops, often at its first step in the second functional, once it is predicted to gain under 4 meV more in the first or 8 meV in the second, and that gain is counted. One that runs out of steps may have up to 50 meV left. The size correction (after Kumagai and Oba) uses a static permittivity of 11 to 45 by axis.", "The remaining notes are on the crystal's structure and ground state.", "A real form can lie above another if it is made at high pressure or temperature. DFT can also misrank two forms, as r²SCAN puts rutile above anatase, and hcp Co above bcc.", "The gap in r²SCAN is typically 20 to 30% too narrow, by our tests."], "caution": "Some of these results are doubtful; see the notes after them.", "values": {"host_band_gap_eV": 3.2, "stable_charges": [4, 3, 2, 1, 0], "further_charges_may_be_stable": true, "transition_levels": [{"charges": "+4/+3", "above_valence_band_eV": 0.99, "below_conduction_band_eV": 2.22}, {"charges": "+3/+2", "above_valence_band_eV": 1.31, "below_conduction_band_eV": 1.9}, {"charges": "+2/+1", "above_valence_band_eV": 2.19, "below_conduction_band_eV": 1.02}, {"charges": "+1/0", "above_valence_band_eV": null, "below_conduction_band_eV": null}], "formation_energy_with_fermi_level_at_valence_band_top_eV": {"+4": -3.93, "+3": -2.94, "+2": -1.63, "+1": 0.56, "0": null}, "formation_energy_with_fermi_level_in_mid_gap_eV": 1.58, "growth_for_these_energies": {"favours_the_defect": "most", "chemical_potentials_from_elements_at_0_K_eV": {"Hf": -1.29}, "in_equilibrium_with": ["solid HfN from OQMD", "solid HfS from the Materials Project"]}, "opposite_growth": {"chemical_potentials_from_elements_at_0_K_eV": {"Hf": -3.33}, "in_equilibrium_with": ["N₂ gas at 1000 K and 1 bar", "solid HfS₂ from the Materials Project"], "adds_to_formation_energy_eV": 2.04}, "unpaired_electrons": {"+4": 0, "+3": 1, "+2": 0, "+1": 1, "0": 0}, "capture_of_a_carrier": {"charge_before": 3, "captures": "electron", "zero_phonon_line_eV": 1.89, "relaxation_energy_eV": 0.31, "mean_phonon_energy_meV": 53, "huang_rhys_factor": 5.8, "classical_barrier_to_nonradiative_capture_eV": 2.04, "emission_peak_if_radiative_eV": 1.59, "emission_width_at_300_K_eV": 0.34}}, "structure": {"cell": {"a": 3.504, "b": 4.13, "c": 11.454}, "sites": [["Hf", "4i", 0, 0, 0.174], ["N", "4j", 0.5, 0, 0.2786], ["S", "2b", 0, 0.5, 0.5]], "relaxed_in": "r²SCAN", "starting_structure": "a calculated one from the Materials Project"}, "ground_state": {"method": "r²SCAN", "program": "our DFT code", "energy_above_hull_meV_per_atom": 44, "magnetic_order": "none"}, "notes_on_the_results": {"notes": ["Aligned by the mean electrostatic potential, HSE06's valence-band top lies 0.43 eV below r²SCAN's, and its conduction-band bottom 0.27 eV above r²SCAN's, whose gap is 2.51 eV with the supercell's settings. These values leave out spin–orbit coupling, which hardly changes the ground state's gap. Unless it is said below, a deep level stays put while those edges move, so its depth changes by that edge's shift.", "It isn't clear whether one of its orbitals shifts with a band edge from r²SCAN to HSE06, which leaves its donor level and its acceptor level unsettled.", "At a charge of +4, it has 2 N at 2.20 Å and 4 S at 2.57 Å. At a charge of +3, with one unpaired electron and 52% of the atoms' spin on one Hf, it has 2 N at 2.30 Å and 4 S at 2.60 Å. At a charge of +2, it has 2 N at 2.35 Å and 4 S at 2.62 Å. At a charge of +1, with one unpaired electron and 64% of the atoms' spin on one Hf, it has 2 N at 2.35 Å and 4 S at 2.66 Å. At a charge of 0, it has 2 N at 2.35 Å and 4 S at 2.67 Å.", "From its element at 0 K, whatever else that would form, it costs 1.29 eV less.", "At a charge of +3 the defect can capture an electron from the conduction-band bottom, which frees 1.89 eV. The atoms then move, by 1.3 amu^½ Å in mass-weighted distance, and give 0.31 eV to phonons, so the emission peaks at 1.59 eV. Of that relaxation, 0.15 eV is the correction for the cell's size, mostly for the ions' polarisation beyond it. The motion and its forces are only those within the cell. By the forces that set off that motion, the phonons' mean energy is 53 meV, and so the Huang–Rhys factor is 5.8. That makes the band 0.30 eV wide at half its height in the cold, and 0.34 eV at 300 K. The two states' parabolas cross 2.0 eV up, which is the classical barrier to capture without light. Any error in HSE06's gap passes into these energies. Stiff modes rule the phonons' mean energy, so the Huang–Rhys factor is a lower bound. This isn't the light of a transition within Hf's own d or f shells, which wasn't calculated. In our tests in GaN, this method's emission peaks were 0.15 to 0.9 eV too low.", "Where Hf has a partly filled d or f shell, its levels are less sure, since r²SCAN misplaces such a shell. No run was made at a negative charge, since the search stops where PBEsol shows no level of the defect's own for more electrons, so such a state isn't ruled out.", "These numbers aren't settled, and are only for information. With the Fermi level at the valence-band top, the formation energy came out at 3.31 eV at a charge of 0. Counted from the valence-band top, the runs put the level (+1/0) at 2.75 eV.", "N₂ is taken as no richer than at 1000 K and 1 bar, and all else is at 0 K. With the Fermi level less than 0.98 eV above the valence-band top its energy is below zero, so it would form until it had pushed the Fermi level back.", "The size correction reaches 2.0 eV, so the energy at a charge of +4 is less sure. Each charge's spin was chosen at a k-point that splits degenerate levels, and in PBEsol unless another came close there, so a higher one may be the true one. Only its likeliest places were calculated, so a lower one may have been missed. Only the nearest neighbours are listed, so longer bonds may be left out. HSE06 often makes so wide a gap too narrow, by a few tenths of an eV or, in the widest, by over 2 eV, so levels may lie further from one edge or both than is given, and one just inside the true gap may be missed. The edges' error also passes into the formation energies of charged states, and of those with a shallow or localised carrier.", "The remaining notes are on the crystal's structure and ground state.", "The crystal lies 44 meV per atom above another structure of this formula, one built by analogy with a form of Zr₂N₂S, in space group P6_3/mmc."], "on_the_method": {"known_error": "This sort of defect wasn't checked systematically, but donors' levels deeper than 0.1 eV were 0.4 eV from measured ones on average, and anion vacancies' 0.6 eV; formation energies were 0.5 eV off for Schottky and Frenkel pairs, nearly all in halides, and a like calculation of neutral oxygen vacancies was 0.8 eV off."}}, "run_times": {"this_property": ["Our DFT code, r²SCAN single point (5 atoms, 144 k-points): 6 s on 4 vCPUs (AMD EPYC).", "Our DFT code, HSE06 single point with band energies (5 atoms, 144 k-points, bands at 3 k-points): 44 s on 16 vCPUs (AMD EPYC).", "Our DFT code, r²SCAN single point with band energies (5 atoms, 243 k-points, bands at 4 k-points): 6 s on 4 vCPUs (AMD EPYC).", "Our DFT code, r²SCAN DFPT Γ-point phonons, permittivity and Born charges with their ground state (5 atoms, 200 k-points, further k-points of its own for the field's response): 25 s on 16 vCPUs (AMD EPYC).", "pydefect, finite-size charge corrections, 16 runs: 2 to 3 s each on 4 vCPUs, summing to 35 s.", "Its runs, timed or not, include those on the perfect crystal, and any on an element, but not those behind its hull of competing phases."]}}